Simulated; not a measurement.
{"formula": "Li2SnSe3", "space_group": "Cc", "property": "Seebeck coefficient against doping and temperature", "of": {"carriers": "holes"}, "method": {"name": "Boltzmann equation at a constant relaxation time, on r²SCAN's bands with spin–orbit coupling and without rVV10", "program": "The DFT code and BoltzTraP2 26.3.1", "known_error": "In our only tests with gaps over 1 eV in r²SCAN, on three oxides and TiCoSb, whose gaps reach 2.2 eV, it fell short of all 14 measured coefficients, typically by a third."}, "notes": ["BoltzTraP2 interpolated the bands from 162 k-points that symmetry leaves distinct, and misses further points near the edges by about 1 meV.", "Each mass is that of one parabolic band with as many holes and the same conductivity or Seebeck coefficient.", "The values without an axis are for grains of all orientations side by side. In so low a symmetry the axes are the conductivity's principal ones, which are found anew at each doping and temperature.", "While one sign of carrier conducts, the coefficient depends on how the relaxation time changes with energy, and not on its length. The second set of values has scattering in proportion to the density of states, which in doped crystals missed measurements by more, nearly always falling short, and sometimes had the wrong sign.", "The highest power factor is sought among the dopings of 10¹⁷ to 10²¹ per cm³ that give the coefficient the carriers' own sign, and leave the Fermi level within 0.5 eV of the gap.", "Doping only moves the Fermi level in the static crystal's bands, which is crude at 10²¹ per cm³. Phonon drag and polarons are left out, and whether the crystal can be so doped or so heated isn't calculated.", "The remaining notes are on the crystal's structure and ground state.", "The gap in r²SCAN+rVV10 is typically 20 to 30% too narrow, by our tests."], "caution": "Some of these results are doubtful; see the notes after them.", "structure": {"cell": {"a": 12.522, "b": 7.21, "c": 7.826, "beta": 120.98}, "sites": [["Li", "4a", 0, 0.0658, 0], ["Li", "4a", 0.1739, 0.4123, 0.5264], ["Sn", "4a", 0.3172, 0.0852, -0.0068], ["Se", "4a", 0.1235, 0.0972, 0.3746], ["Se", "4a", 0.2921, 0.4174, 0.897], ["Se", "4a", 0.4575, 0.0797, 0.3828]], "relaxed_in": "r²SCAN+rVV10", "starting_structure": "a measured one from the Crystallography Open Database"}, "values": {"net_doping_per_cm3": [1e+18, 1e+19, 1e+20, 1e+21], "seebeck_coefficient_microvolt_per_K": {"300 K": [510, 315, 144, 54], "600 K": [623, 426, 238, 95], "900 K": [690, 492, 298, 128]}, "seebeck_coefficient_with_scattering_by_density_of_states_microvolt_per_K": {"300 K": [435, 242, 80, 3], "600 K": [541, 344, 157, 21], "900 K": [606, 408, 215, 49]}, "seebeck_coefficient_by_axis_microvolt_per_K": {"best conducting": {"300 K": [505, 310, 136, 47], "600 K": [612, 415, 226, 88], "900 K": [679, 481, 287, 120]}, "second": {"300 K": [522, 328, 159, 64], "600 K": [645, 447, 259, 107], "900 K": [709, 511, 317, 140]}, "third": {"300 K": [529, 335, 166, 64], "600 K": [651, 454, 264, 106], "900 K": [713, 515, 320, 142]}}, "conductivity_over_relaxation_time_1e18_per_ohm_m_s": {"300 K": [0.029, 0.29, 2.5, 15], "600 K": [0.021, 0.21, 1.9, 13], "900 K": [0.015, 0.15, 1.5, 11]}, "conductivity_over_relaxation_time_by_axis_1e18_per_ohm_m_s": {"best conducting": {"300 K": [0.064, 0.63, 5.3, 27], "600 K": [0.043, 0.42, 3.9, 24], "900 K": [0.03, 0.3, 2.8, 20]}, "second": {"300 K": [0.014, 0.14, 1.3, 10], "600 K": [0.012, 0.12, 1.1, 9.2], "900 K": [0.0096, 0.095, 0.93, 7.7]}, "third": {"300 K": [0.0091, 0.09, 0.85, 7.5], "600 K": [0.0079, 0.079, 0.77, 6.5], "900 K": [0.0066, 0.066, 0.64, 5.4]}}, "undoped_seebeck_coefficient_microvolt_per_K": {"900 K": -459}, "undoped_seebeck_coefficient_with_scattering_by_density_of_states_microvolt_per_K": {"900 K": -821}, "undoped_seebeck_coefficient_by_axis_microvolt_per_K": {"best conducting": {"900 K": -463}, "second": {"900 K": -482}, "third": {"900 K": -399}}, "undoped_conductivity_over_relaxation_time_1e18_per_ohm_m_s": {"900 K": 0.00019}, "undoped_conductivity_over_relaxation_time_by_axis_1e18_per_ohm_m_s": {"best conducting": {"900 K": 0.00036}, "second": {"900 K": 0.00013}, "third": {"900 K": 7.7e-05}}, "undoped_carriers_of_each_sign_per_cm3": {"900 K": 3300000000000000.0}, "fermi_level_below_the_valence_band_top_eV": {"300 K": [-0.09, -0.03, 0.05, 0.21], "600 K": [-0.25, -0.13, 0.0, 0.18], "900 K": [-0.44, -0.26, -0.08, 0.14]}, "conductivity_mass_in_electron_masses": {"300 K": [0.97, 0.98, 1.1, 1.9], "600 K": [1.4, 1.4, 1.5, 2.1], "900 K": [1.8, 1.8, 1.9, 2.6]}, "seebeck_mass_in_electron_masses": {"300 K": [1.1, 1.2, 1.2, 1.8], "600 K": [1.4, 1.4, 1.4, 1.7], "900 K": [1.5, 1.5, 1.6, 1.6]}, "highest_power_factor_over_relaxation_time_1e10_W_per_m_K2_s": {"300 K": 5.1, "600 K": 13, "900 K": 19}, "doping_at_that_power_factor_per_cm3": {"300 K": 1e+20, "600 K": 4e+20, "900 K": 6e+20}, "seebeck_coefficient_at_that_power_factor_microvolt_per_K": {"300 K": 139, "600 K": 144, "900 K": 167}, "gap_of_these_bands_eV": 1.64}, "ground_state": {"method": "r²SCAN+rVV10", "program": "dft", "energy_above_hull_meV_per_atom": 0, "magnetic_order": "none"}, "notes_on_the_results": {"notes": ["The bands have a gap of 1.64 eV, against a gap of 1.71 eV without spin–orbit coupling.", "Within 0.3 eV of their top, the valence bands have maxima at Γ (one valley) and at Γ (one valley, 0.19 eV lower).", "The undoped values hang on the gap, and the coefficient above all on the assumption that electrons and holes have the same relaxation time. At 900 K they hold only for a perfect crystal, since a real one's defects can outnumber so few carriers. At 900 K the coefficient can be tens of μV/K off, since the sums count no state over 18 kT from the Fermi level. At 300 and 600 K the gap is too wide for the sums to give them."]}, "run_times": {"this_property": ["r²SCAN single point, 2 runs (12 atoms): 12 s (36 k-points) and 18 s (5×5×5 k-mesh) on 4 vCPUs (AMD EPYC 9R45).", "r²SCAN single point with band energies, 2 runs (12 atoms, 36 k-points): 23 s (bands at 5 k-points) and 43 s (bands at 75 k-points) on 4 vCPUs (Intel Xeon).", "r²SCAN+SOC single point with band energies, 3 runs (12 atoms, 36 k-points): from 20 s (bands at 39 k-points) to 43 s (bands at 106 k-points) on 16 vCPUs (AMD EPYC), summing to 88 s.", "BoltzTraP2, band interpolation and Boltzmann transport (12 atoms, 18 bands, 162 irreducible k-points): 6 s on 4 vCPUs (Intel Xeon).", "BoltzTraP2, band interpolation and search for valleys (12 atoms, 18 bands, 162 irreducible k-points): 2 s on 4 vCPUs (Intel Xeon).", "Together these used 30 vCPU-minutes."]}}